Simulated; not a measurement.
{"formula": "In2O3", "crystal": "In2O3", "space_group": "Ia-3", "property": "how much a point defect lowers the lattice thermal conductivity", "of": {"defect": "N on O's site", "site": "48e (0.0954, 0.1402, 0.6321)", "charge": 0, "unpaired_electrons": 1, "guest's_distance_from_that_site_in_r²SCAN_Å": 0.15, "masses_amu": {"N": 14.0, "O": 16.0}, "1e20_per_cm3_as_percent_of_the_atoms": 0.13}, "series": ["Defects on O's site in In2O3, at a charge of 0, as scatterers of heat", "N on O's site in In2O3, at each charge, as a scatterer of heat", "N on O's site in different crystals, at a charge of 0, as a scatterer of heat"], "method": {"programs": "VASP 6.6.1 for the forces, phono3py 4.13 for three-phonon scattering and the Boltzmann equation, FourPhonon 1.3 for four-phonon scattering, and our own scripts for the sum over the three lowest branches, isotope scattering (by Tamura's formula), relaxations, force constants and T-matrix", "steps": ["The defect's spin and starting structure were taken from a separate search of ours in VASP, among several structures.", "It was relaxed in r²SCAN in supercells of 80 and 160 sites, and from r²SCAN's structure in HSE06 and in PBEsol in 80, each at that method's own lattice constants, with its spin held. Its distances and stretching constants are given for the large supercell in r²SCAN, and for the small one in the other two. ", "In each of those, force constants were calculated for the guest and its first neighbours, and for any far-moved or spin-bearing atoms and their neighbours, by moves of ±0.02 Å, with symmetry used for equivalent atoms. In r²SCAN's small supercell that was done for the nearest 16 atoms, out to about the second neighbours, and every method takes the outer ones' part from there. HSE06 and PBEsol take the change from the small supercell to the large one from r²SCAN. Further out, to about 9 Å, the change in the force constants comes from the defect's strain and the pure crystal's third-order constants.", "Each phonon's rate of scattering is the T-matrix's, which holds to all orders for one defect in an endless crystal (after Mingo and others, 2010). It's averaged over the defect's orientations, multiplied by the concentration, and added to the phonon's other rates. A rate that is given for a frequency is a weighted mean over the phonons within about 12% of it, each scaled to it as the fourth power (or within about 20% and as the square, for the pure crystal's). So near a sharp resonance it can be far from the rate at that very frequency. Mass and bonds interfere, so their separate parts don't add up to the whole. A resonance here is a frequency at which one scattering channel's phase shift rises through an odd multiple of π/2, where that channel scatters as strongly as it can. It may be sharp or very broad, and is counted only if the shift goes on by at least 0.1π before it falls back. The shifts are found with the crystal's spectrum smoothed over about 0.2% of its highest frequency, so a resonance that needs a sharper feature of that spectrum, such as a flat band's edge, isn't counted. In 200 tests on coarser grids of frequencies and wavevectors, 96% gave the same result within 3%. In the others the lowest resonance moved by up to 60%, or was found on only one grid.", "The pure crystal was relaxed in each method, at 0 K and with no thermal expansion. HSE06's was relaxed in r²SCAN with the hybrid's change in the forces and stress added, as found in a supercell of 80 atoms.", "Its harmonic force constants come from moving each atom by ±0.02 Å, in r²SCAN in a supercell of 160 atoms. HSE06's and PBEsol's are those, plus the method's own difference from r²SCAN in 80 atoms. Each supercell has one k-point, away from Γ, and a cutoff of 420 eV. The dipoles' long-range part has VASP's Born charges in PBEsol, and the electronic permittivity in r²SCAN from our DFT code. It's multiplied by 1.06 in HSE06 and 0.88 in PBEsol, as fitted to their distant force constants.", "Its third- and fourth-order constants were fitted to the forces in small, randomly shaken supercells, in r²SCAN and in PBEsol. HSE06 has no fit of its own. It takes r²SCAN's, with the third order multiplied by 1.03, the ratio of the two methods' cubic forces in one shaken supercell.", "The conductivity is the lattice's alone, with three-phonon, four-phonon and natural isotope scattering, and is a mean over directions unless one is named. Relaxation times were summed over a mesh of 343 wavevectors, except in the three lowest branches, which our own script summed over 6,000 distinct ones that crowd towards Γ. There the three- and four-phonon rates are interpolated, with the three-phonon ones near Γ calculated on meshes two and four times as fine. For longer waves than were calculated, both are taken to fall as the square of the frequency. What the full solution of the Boltzmann equation adds to the relaxation times' result was taken from a mesh of 125 wavevectors, and the tunnelling between branches was added."], "known_error": "This method missed our pass mark against measurements at 300 K. For 11 impurities that give few free carriers, r²SCAN's added thermal resistivity is typically off by a factor of 1.6, either way, where the mark was 1.5. The worst three are off by 2.5 to 3, and the conductivity itself typically by 22%. Of 21 pairs of their samples that differ clearly, 15 are in the right order. A twelfth impurity gave no result. No oxide is in that check. The change in the force constants is cut off beyond the nearest atoms, in every method alike. Against r²SCAN's own forces for a frozen sound wave, on ten dopants, that put the bonds' part of the scattering off by about 10% in the middle of the acoustic band, and by a typical factor of 1.5 (2.7 at worst) at the lowest frequencies tested, either way. Against published calculations of 12 defects, r²SCAN's added resistivity is within 40% for nine. For three shallow dopants it's about two to four times smaller than theirs, which we haven't explained."}, "results": {"r²SCAN": {"mean_conductivity_at_300_K_W_per_m_K": {"pure": 12.9, "1e17 per cm³": 12.9, "1e18 per cm³": 12.9, "1e19 per cm³": 12.8, "1e20 per cm³": 12.1, "1e21 per cm³": 9.03}, "defects_per_cm3_that_lower_it_by": {"a tenth": 1.9e+20, "half": "over 1e21"}, "with_1e20_defects_per_cm3": {"fall_at_300_K_percent": 5.8, "added_thermal_resistivity_at_300_K_m_K_per_kW": 4.8, "conductivity_at_300_K_with_part_of_the_scattering_W_per_m_K": {"the change of mass alone": 12.9, "the change of the bonds alone": 12.1}, "other_conductivities_W_per_m_K": {"at 200 K": {"pure": 22.4, "with_defects": 20.1}, "at 400 K": {"pure": 9.29, "with_defects": 8.92}, "at 600 K": {"pure": 6.12, "with_defects": 5.98}, "with boundaries that limit free paths to 20 nm, at 300 K": {"pure": 3.85, "with_defects": 3.71}, "with boundaries that limit free paths to 100 nm, at 300 K": {"pure": 6.41, "with_defects": 6.06}, "with boundaries that limit free paths to 1000 nm, at 300 K": {"pure": 10.1, "with_defects": 9.51}}, "below_which_half_of_the_heat_is_carried_by_relaxation_times_at_300_K": {"frequency_THz": {"pure": 1.6}, "free_path_nm": {"pure": 140}}, "mean_scattering_rates_of_phonons_at_300_K_per_ns": {"0.5 THz": {"by_the_defects": 0.016, "by_their_mass_alone": 4.6e-06, "by_their_bonds_alone": 0.016, "in_the_pure_crystal": 4.0}, "1 THz": {"by_the_defects": 0.26, "by_their_mass_alone": 7e-05, "by_their_bonds_alone": 0.26, "in_the_pure_crystal": 14}, "1.5 THz": {"by_the_defects": 1.5, "by_their_mass_alone": 0.00034, "by_their_bonds_alone": 1.5, "in_the_pure_crystal": 30}, "2 THz": {"by_the_defects": 5.3, "by_their_mass_alone": 0.001, "by_their_bonds_alone": 5.3, "in_the_pure_crystal": 52}, "3 THz": {"by_the_defects": 18, "by_their_mass_alone": 0.0037, "by_their_bonds_alone": 18, "in_the_pure_crystal": 110}, "4 THz": {"by_the_defects": 18, "by_their_mass_alone": 0.0046, "by_their_bonds_alone": 18, "in_the_pure_crystal": 190}}}, "lowest_resonance": "none up to 4.8 THz, below which over 90% of the pure crystal's heat is carried", "the_guest's_neighbours": [{"to": "1 In", "distance_Å": 2.14, "stretching_constant_eV_per_Å2": 8.7}, {"to": "1 In", "distance_Å": 2.19, "stretching_constant_eV_per_Å2": 6.6}, {"to": "1 In", "distance_Å": 2.2, "stretching_constant_eV_per_Å2": 6.0}, {"to": "1 In", "distance_Å": 2.44, "stretching_constant_eV_per_Å2": -0.1}], "O's_neighbours_in_the_pure_crystal": [{"to": "1 In", "distance_Å": 2.14, "stretching_constant_eV_per_Å2": 6.1}, {"to": "1 In", "distance_Å": 2.19, "stretching_constant_eV_per_Å2": 4.3}, {"to": "1 In", "distance_Å": 2.21, "stretching_constant_eV_per_Å2": 3.6}, {"to": "1 In", "distance_Å": 2.23, "stretching_constant_eV_per_Å2": 3.3}], "principal_stiffnesses_against_moving_that_atom_alone_eV_per_Å2": {"N": [6.3, 10.0, 18.3], "O in the pure crystal": [8.9, 9.8, 16.5]}}, "HSE06": {"mean_conductivity_at_300_K_W_per_m_K": {"pure": 12.3, "1e17 per cm³": 12.3, "1e18 per cm³": 12.3, "1e19 per cm³": 12.2, "1e20 per cm³": 11.7, "1e21 per cm³": 9.03}, "defects_per_cm3_that_lower_it_by": {"a tenth": 2.4e+20, "half": "over 1e21"}, "with_1e20_defects_per_cm3": {"fall_at_300_K_percent": 4.8, "added_thermal_resistivity_at_300_K_m_K_per_kW": 4.1, "conductivity_at_300_K_with_part_of_the_scattering_W_per_m_K": {"the change of mass alone": 12.3, "the change of the bonds alone": 11.7}, "other_conductivities_W_per_m_K": {"at 200 K": {"pure": 21.1, "with_defects": 19.4}, "at 400 K": {"pure": 8.93, "with_defects": 8.64}, "at 600 K": {"pure": 5.99, "with_defects": 5.87}, "with boundaries that limit free paths to 20 nm, at 300 K": {"pure": 3.85, "with_defects": 3.73}, "with boundaries that limit free paths to 100 nm, at 300 K": {"pure": 6.29, "with_defects": 6.0}, "with boundaries that limit free paths to 1000 nm, at 300 K": {"pure": 9.77, "with_defects": 9.27}}, "below_which_half_of_the_heat_is_carried_by_relaxation_times_at_300_K": {"frequency_THz": {"pure": 1.6}, "free_path_nm": {"pure": 130}}, "mean_scattering_rates_of_phonons_at_300_K_per_ns": {"0.5 THz": {"by_the_defects": 0.013, "by_their_mass_alone": 4.3e-06, "by_their_bonds_alone": 0.013, "in_the_pure_crystal": 4.2}, "1 THz": {"by_the_defects": 0.2, "by_their_mass_alone": 6.5e-05, "by_their_bonds_alone": 0.2, "in_the_pure_crystal": 14}, "1.5 THz": {"by_the_defects": 1.1, "by_their_mass_alone": 0.00032, "by_their_bonds_alone": 1.1, "in_the_pure_crystal": 32}, "2 THz": {"by_the_defects": 3.9, "by_their_mass_alone": 0.00095, "by_their_bonds_alone": 3.9, "in_the_pure_crystal": 55}, "3 THz": {"by_the_defects": 18, "by_their_mass_alone": 0.0036, "by_their_bonds_alone": 18, "in_the_pure_crystal": 120}, "4 THz": {"by_the_defects": 18, "by_their_mass_alone": 0.0043, "by_their_bonds_alone": 18, "in_the_pure_crystal": 210}}}, "lowest_resonance": "none up to 4.8 THz, below which over 90% of the pure crystal's heat is carried", "the_guest's_neighbours": [{"to": "1 In", "distance_Å": 2.13, "stretching_constant_eV_per_Å2": 8.7}, {"to": "1 In", "distance_Å": 2.19, "stretching_constant_eV_per_Å2": 6.7}, {"to": "1 In", "distance_Å": 2.19, "stretching_constant_eV_per_Å2": 6.2}, {"to": "1 In", "distance_Å": 2.47, "stretching_constant_eV_per_Å2": -0.2}], "O's_neighbours_in_the_pure_crystal": [{"to": "1 In", "distance_Å": 2.13, "stretching_constant_eV_per_Å2": 5.9}, {"to": "1 In", "distance_Å": 2.18, "stretching_constant_eV_per_Å2": 4.2}, {"to": "1 In", "distance_Å": 2.21, "stretching_constant_eV_per_Å2": 3.4}, {"to": "1 In", "distance_Å": 2.22, "stretching_constant_eV_per_Å2": 3.3}], "principal_stiffnesses_against_moving_that_atom_alone_eV_per_Å2": {"N": [6.4, 10.4, 18.8], "O in the pure crystal": [9.1, 10.1, 16.7]}}, "PBEsol": {"mean_conductivity_at_300_K_W_per_m_K": {"pure": 12.2, "1e17 per cm³": 12.2, "1e18 per cm³": 12.2, "1e19 per cm³": 12.1, "1e20 per cm³": 11.3, "1e21 per cm³": 8.03}, "defects_per_cm3_that_lower_it_by": {"a tenth": 1.5e+20, "half": "over 1e21"}, "with_1e20_defects_per_cm3": {"fall_at_300_K_percent": 7.3, "added_thermal_resistivity_at_300_K_m_K_per_kW": 6.5, "conductivity_at_300_K_with_part_of_the_scattering_W_per_m_K": {"the change of mass alone": 12.2, "the change of the bonds alone": 11.3}, "other_conductivities_W_per_m_K": {"at 200 K": {"pure": 21.1, "with_defects": 18.5}, "at 400 K": {"pure": 8.81, "with_defects": 8.36}, "at 600 K": {"pure": 5.85, "with_defects": 5.67}, "with boundaries that limit free paths to 20 nm, at 300 K": {"pure": 3.67, "with_defects": 3.51}, "with boundaries that limit free paths to 100 nm, at 300 K": {"pure": 6.1, "with_defects": 5.69}, "with boundaries that limit free paths to 1000 nm, at 300 K": {"pure": 9.62, "with_defects": 8.86}}, "below_which_half_of_the_heat_is_carried_by_relaxation_times_at_300_K": {"frequency_THz": {"pure": 1.5}, "free_path_nm": {"pure": 130}}, "mean_scattering_rates_of_phonons_at_300_K_per_ns": {"0.5 THz": {"by_the_defects": 0.025, "by_their_mass_alone": 5e-06, "by_their_bonds_alone": 0.025, "in_the_pure_crystal": 4.2}, "1 THz": {"by_the_defects": 0.42, "by_their_mass_alone": 7.6e-05, "by_their_bonds_alone": 0.42, "in_the_pure_crystal": 14}, "1.5 THz": {"by_the_defects": 2.5, "by_their_mass_alone": 0.00037, "by_their_bonds_alone": 2.5, "in_the_pure_crystal": 31}, "2 THz": {"by_the_defects": 9.7, "by_their_mass_alone": 0.0012, "by_their_bonds_alone": 9.7, "in_the_pure_crystal": 56}, "3 THz": {"by_the_defects": 19, "by_their_mass_alone": 0.0037, "by_their_bonds_alone": 20, "in_the_pure_crystal": 120}, "4 THz": {"by_the_defects": 17, "by_their_mass_alone": 0.0046, "by_their_bonds_alone": 17, "in_the_pure_crystal": 190}}}, "lowest_resonance": "none up to 4.6 THz, below which over 90% of the pure crystal's heat is carried", "the_guest's_neighbours": [{"to": "1 In", "distance_Å": 2.14, "stretching_constant_eV_per_Å2": 8.1}, {"to": "1 In", "distance_Å": 2.18, "stretching_constant_eV_per_Å2": 6.6}, {"to": "1 In", "distance_Å": 2.19, "stretching_constant_eV_per_Å2": 5.8}, {"to": "1 In", "distance_Å": 2.34, "stretching_constant_eV_per_Å2": 0.7}], "O's_neighbours_in_the_pure_crystal": [{"to": "1 In", "distance_Å": 2.14, "stretching_constant_eV_per_Å2": 5.8}, {"to": "1 In", "distance_Å": 2.19, "stretching_constant_eV_per_Å2": 4.2}, {"to": "1 In", "distance_Å": 2.21, "stretching_constant_eV_per_Å2": 3.5}, {"to": "1 In", "distance_Å": 2.23, "stretching_constant_eV_per_Å2": 3.3}], "principal_stiffnesses_against_moving_that_atom_alone_eV_per_Å2": {"N": [6.2, 9.7, 17.0], "O in the pure crystal": [8.4, 9.3, 15.6]}}}, "agreement": "At 300 K, 1e20 of these defects per cm³ lower the mean conductivity by 5.8% in r²SCAN, 4.8% in HSE06 and 7.3% in PBEsol. So the methods roughly agree on the added resistivity, whose largest value is 1.60 times the smallest. Beside that of the O that it replaces, the guest's mean stiffness is 2% lower in r²SCAN, 1% lower in HSE06 and 1% lower in PBEsol. In every method the change of the bonds alone scatters more than that of mass. None of them has a resonance in the range that was searched.", "structure": {"host": {"cell_in_Å": {"r²SCAN": {"a": 10.176}, "HSE06": {"a": 10.151}, "PBEsol": {"a": 10.17}}, "sites_in_r²SCAN": [["In", "8a", 0.0, 0.0, 0.0], ["In", "24d", 0.2838, 0.0, 0.25], ["O", "48e", 0.0954, 0.1402, 0.6321]], "starting_structure": "a measured one from the Crystallography Open Database"}, "the_guest's_place_in_r²SCAN_as_fractions_of_the_cell": [0.09, 0.152, 0.625], "nearby_atoms_in_r²SCAN_in_Å_from_the_guest_with_x_along_a_and_y_in_the_plane_of_a_and_b": [["N", 0.0, 0.0, 0.0], ["In", -0.92, 1.01, 1.64], ["In", 1.63, 0.68, -1.3], ["In", -0.92, -1.53, -1.28], ["In", 1.32, -1.58, 1.31], ["O", 0.42, -0.57, -2.76], ["O", -1.9, 2.13, 0.06], ["O", 2.81, -0.59, 0.18], ["O", 0.54, -0.23, 2.83], ["O", 0.53, -2.87, -0.28], ["O", 0.51, 2.22, -2.28], ["O", -2.36, -0.19, -2.27], ["O", -2.26, -0.58, 2.41], ["O", -2.26, -2.53, 0.16], ["O", 2.77, 2.2, -0.31], ["O", 0.43, 2.58, 2.41]]}, "notes": {"on all the methods": ["These values are for this defect alone, spread at random, with no clusters or precipitates. The higher concentrations may be far more than the crystal can dissolve.", "Scattering by the defect's spin, or by its hopping between equivalent distortions, is left out.", "Spin–orbit coupling is left out.", "In r²SCAN, the added resistivity at 1e20 per cm³ changes by 2.9% without the finest mesh of wavevectors, by relaxation times, and by 11% if the second neighbours' own force constants come from the strain alone.", "The pure crystal's own force constants and scattering rates were calculated once beforehand, in 3,267 core-hours, which the runs below leave out."]}, "run_times": ["r²SCAN relaxation in VASP, 2 runs (80 to 160 atoms): 713 to 5,725 s each on 32 vCPUs (AMD EPYC, Intel Xeon).", "r²SCAN force constants in VASP, 13 runs (80 to 160 atoms): 1,543 to 12,152 s each on 32 vCPUs (AMD EPYC, Intel Xeon).", "the change in the force constants, and the supercell's stability, 4 runs: 1 to 2 s each on 4 vCPUs (AMD EPYC, Intel Xeon).", "the T-matrix, and the Boltzmann equation in phono3py, 3 runs: 310 to 331 s each on 16 vCPUs (AMD EPYC, Intel Xeon).", "the scattering's phase shifts, for any resonances, 3 runs: 106 to 125 s each on 16 vCPUs (AMD EPYC).", "HSE06 relaxation in VASP (80 atoms): 2,104 s on 32 vCPUs (Intel Xeon).", "HSE06 single point, with the orbitals' phases, in VASP (80 atoms): 1,555 s on 32 vCPUs (Intel Xeon).", "HSE06 force constants in VASP, 5 runs (80 atoms): 2,977 to 4,460 s each on 32 vCPUs (AMD EPYC).", "PBEsol relaxation in VASP (80 atoms): 652 s on 16 vCPUs (AMD EPYC).", "PBEsol force constants in VASP, 2 runs (80 atoms): 1,414 to 2,983 s each on 16 vCPUs (AMD EPYC)."]}